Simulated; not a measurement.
{"formula": "C6H16N2O6", "space_group": "P2_1", "property": "effective masses", "method": {"name": "r²SCAN+rVV10 without spin–orbit coupling or phonons, as the bare bands' conductivity masses, averaged over each edge's carriers at 300 K", "program": "The DFT code and BoltzTraP2 26.3.1"}, "notes": ["A carrier's mass is the harmonic mean over directions.", "The distance to the next band is the least at one k-point, among the states within 0.1 eV of the edge.", "Values are capped at 50 mₑ. A heavier mass is only rough, and the interpolation's noise can make it far too light.", "Coordinates of k are in the reciprocal axes of the conventional cell.", "The remaining notes are on the crystal's structure and ground state.", "In a crystal of molecules, the gap in r²SCAN+rVV10 was typically 35 to 45% narrower than by G₀W₀ in our tests."], "values": {"electron_mass_mₑ": 11, "electron_masses_by_direction_mₑ": {"along [10−1]": 4.7, "at 12° from [101]": 20, "along b": "over 50"}, "electron_density_of_states_mass_mₑ": 13, "effective_density_of_conduction_states_at_300_K_per_cm3": 1.1e+21, "conduction_bottom_at": "zone-boundary point k = (0.5, 0, 0)", "distance_to_the_next_conduction_band_eV": 0.0, "hole_mass_mₑ": 9.4, "hole_masses_by_direction_mₑ": {"at 3° from c": 3.4, "along b": "over 50", "at 3° from the normal to the bc plane": "over 50"}, "hole_density_of_states_mass_mₑ": 13, "effective_density_of_valence_states_at_300_K_per_cm3": 1.2e+21, "valence_top_at": "Γ", "distance_to_the_next_valence_band_eV": 0.0}, "structure": {"cell": {"a": 5.578, "b": 12.987, "c": 6.822, "beta": 103.89}, "sites": [["C", "2a", 0.111, 0, 0.2713], ["C", "2a", 0.112, 0.5512, 0.6834], ["C", "2a", 0.1039, 0.321, 0.2721], ["C", "2a", 0.2961, 0.7195, 0.2569], ["C", "2a", 0.2814, 0.2565, 0.1741], ["C", "2a", 0.3281, 0.8354, 0.2774], ["H", "2a", 0.0194, 0.8603, 0.3882], ["H", "2a", 0.0375, 0.3619, 0.865], ["H", "2a", 0.0646, 0.6318, 0.6456], ["H", "2a", 0.1395, 0.025, 0.1261], ["H", "2a", 0.1554, 0.5146, 0.5503], ["H", "2a", 0.1879, 0.6976, 0.1075], ["H", "2a", 0.2085, 0.6893, 0.3715], ["H", "2a", 0.2746, 0.019, 0.389], ["H", "2a", 0.29, 0.9333, 0.7764], ["H", "2a", 0.4068, 0.8664, 0.1582], ["H", "2a", 0.348, 0.1972, 0.5751], ["H", "2a", 0.3754, 0.2017, 0.8264], ["H", "2a", 0.4489, 0.8548, 0.4238], ["H", "2a", 0.4342, 0.5981, 0.8258], ["H", "2a", 0.441, 0.4616, 0.1114], ["H", "2a", 0.4594, 0.0929, 0.7211], ["O", "2a", 0.0277, 0.8873, 0.8352], ["O", "2a", 0.1067, 0.2984, 0.4522], ["O", "2a", 0.2651, 0.2726, 0.9892], ["O", "2a", 0.318, 0.5456, 0.8529], ["O", "2a", 0.4196, 0.1927, 0.2831], ["O", "2a", 0.4475, 0.9609, 0.7552], ["N", "2a", 0.0882, 0.8863, 0.2659], ["N", "2a", 0.4555, 0.1732, 0.7132]], "relaxed_in": "r²SCAN+rVV10", "starting_structure": "a measured one from the Crystallography Open Database"}, "ground_state": {"method": "r²SCAN+rVV10", "program": "dft", "energy_above_hull_meV_per_atom": 116, "magnetic_order": "none"}, "notes_on_the_results": {"notes": ["Electrons, whose edge lies at the zone-boundary point k = (0.5, 0, 0): 4.72 mₑ along [10−1], 19.9 at 12° from [101] and 360 along b, with a harmonic mean of 11.3. Their density-of-states mass, with all bands and valleys, is 12.6 mₑ. At the edge's own wavevector, the next band lies 0.01 eV higher. Among the states within 0.1 eV of the edge, that vertical distance falls to zero.", "Holes, whose edge lies at Γ: 3.39 mₑ at 3° from c, 66 along b and 110 at 3° from the normal to the bc plane, with a harmonic mean of 9.39. Their density-of-states mass, with all bands and valleys, is 13.5 mₑ. At the edge's own wavevector, the next band lies 0.02 eV lower. Among the states within 0.1 eV of the edge, that vertical distance falls to zero."], "on_the_method": {"known_error": "We have no test on crystals of molecules or on bands as narrow as its electrons' and holes', whose masses depend strongly on the functional, and whose real carriers often hop as small polarons."}}, "run_times": {"this_property": ["r²SCAN+rVV10 single point with band energies, 4 runs (60 atoms, 24 k-points): from 25 s (bands at 44 k-points) to 95 s (bands at 320 k-points) on 16 vCPUs, summing to 4.5 min.", "BoltzTraP2, band interpolation and Boltzmann transport (60 atoms, 6 bands, 166 irreducible k-points): 3 s on 4 vCPUs (Intel Xeon).", "Together these used 72 vCPU-minutes."]}}